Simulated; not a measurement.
{"material": "amorphous Si₂N₂O", "defect": "Fe in place of Si", "method": "These results are calculated by density functional theory, in the hybrid HSE06 unless a key names another functional. The film is modelled by 6 periodic cells, with no surface, which were chosen from 32 for a low energy, a wide gap and few dangling bonds. First the learned potential PET-MAD-S 1.6 quenched 1 from the melt at about 60 K/ps, with springs to keep hot anions from pairing; learned NEP potentials quenched 5 from the melt at about 4 K/ps and a chosen density, with springs against gas molecules, and the learned PET-MAD-S 1.6 annealed those. r²SCAN then aged each by keeping whichever of over 100 local disturbances lowered it, and r²SCAN+rVV10 relaxed it to zero stress. Plain r²SCAN then relaxed its atoms once more. Each site is a random Si atom of a cell. The film only relaxes about the defect, and isn't melted or annealed with it, so an impurity that was there during growth may be bonded otherwise. Our plane-wave PAW DFT code relaxed each charge at fixed volume and spin, first in r²SCAN (500 eV) from distorted starts and from the neighbouring charges' structures, and then in HSE06 (450 eV) from the best of those, at the k-point (¼, ¼, ¼), with Γ too for the band edges. Spin–orbit coupling and zero-point motion are left out. Charged cells have Kumagai and Oba's correction, and vertical levels that of Gake et al., both in our own code, with the film's dielectric constants from perturbation theory in r²SCAN, at Γ in one to three of its cells.", "known_error": "In our tests, mostly on vacancies, H and main-group guests in oxides and nitrides, a site's thermodynamic level in HSE06 moved by 0.05 eV in VASP at the same structures (root mean square), by 0.2 in a cell four times as large, and by 0.2 with 60% more starts, which moved a mean of six sites by 0.1. Most hardly moved, and a few by 1 eV or more. Those starts moved HSE06's vertical levels by 0.4 eV, and formation energies in both HSE06 and r²SCAN by 0.2, apart from two sites in Si₃N₄. Where we compared them, HSE06's gaps of such cells lay from about 1.5 eV under measured ones (SiO₂ and AlN) to about 1 over (Nb₂O₅), so whether a level near an edge is in a real film's gap isn't settled.", "check_against_measurements": "We found no measured level of an identified defect in an amorphous nitride. In HSE06, eleven vertical levels in amorphous oxides were 0.9 eV from measured absorption, photoemission and detrapping energies (root mean square), which misses our bar of 0.6, though an absorption also has the attraction that these leave out. The error in a change was 1.2 eV, against 2.1 for predicting none. HSE06's thermodynamic levels in two silicate glasses failed against redox potentials in melts: under 80% of pairs were in order, and changes were worse than predicting none. A melt compensates each charge and these cells don't, and the errors follow the defect's charge, by about 1 eV for each unit.", "definitions": "A level is the Fermi level at which two relaxed charges are equal in energy, whatever barrier lies between them. A vertical level keeps the atoms of its first charge, and has no attraction between electron and hole. Each method's edges are its own highest filled and lowest empty levels of the same cell with nothing added. They can be tail states, and they and the film's own traps can lie on the miscoordinated atoms that a fast quench leaves. U is the level at which a charge gains an electron less that at which it loses one. It is given only at sites where every carrier is on or beside the defect, and the spin on the Fe changes in both steps with no bond between anions made or broken, so its mean needn't be the difference of the mean levels. A carrier counts as spread if under about half of it lies in a sphere of 15 atoms' volume. So small a cell can't hold a shallow, hydrogen-like state. A state with no unpaired electron is spin-restricted. Each method has its own state of each charge, which is the lowest that it found, except that one with a spread carrier has to be 0.7 eV lower to count, and one with a carrier trapped elsewhere 0.5 eV. Charges that weren't tried can be lower, as the film itself can trap further carriers. A bond is any contact within 0.45 Å of the covalent radii's sum that no third atom bridges at over 80°. Formation energies have the Fermi level at the method's own valence edge, and exchange atoms with bcc Fe and Si. They leave out what the glass itself gained, where undoing the defect shows a gain. If the Fe held all the change, its formal valence would be the charge plus 4. An atom's spin or share is that in its Voronoi cell.", "charges_tried": ["+1", "0", "−1", "−2"], "charges_left_out_as_too_large_for_the_cell": ["−3"], "site": "3 of 6", "place_angstrom": [7.17, 0.12, 0.64], "bonds_of_the_Si_that_was_there_in_r2scan": "O at 1.59, O at 1.60, O at 1.64, N at 1.73 Å", "the_host_cells_atoms_by_number_of_bonds_in_r2scan": {"N": {"2": 1, "3": 42, "4": 1}, "O": {"2": 22}, "Si": {"4": 44}}, "structure_before_relaxing_made_from_the_r2scan_host": {"lattice_angstrom": [[10.882, 0.043, 0.028], [0.043, 10.531, -0.112], [0.028, -0.112, 10.928]], "positions_angstrom": {"N1": [3.54, 1.75, 7.59], "N2": [4.37, 1.35, 4.31], "N3": [6.91, 5.54, 5.62], "N4": [8.77, 7.48, 9.7], "N5": [7.25, 0.51, 3.97], "N6": [9.35, 7.92, 1.51], "N7": [2.83, 6.59, 3.69], "N8": [6.58, 8.0, 3.61], "N9": [4.87, 3.47, 5.88], "N10": [1.33, 0.74, 10.61], "N11": [2.66, 8.43, 6.0], "N12": [3.5, 10.51, 1.54], "N13": [9.22, 5.3, 0.28], "N14": [0.47, 10.29, 5.78], "N15": [8.69, 10.05, 10.65], "N16": [6.85, 6.48, 1.31], "N17": [10.92, 7.11, 3.71], "N18": [3.89, 5.09, 1.37], "N19": [2.04, 6.16, 10.32], "N20": [1.95, 9.88, 8.11], "N21": [6.34, 1.31, 6.62], "N22": [5.47, 5.63, 9.98], "N23": [1.88, 7.98, 1.6], "N24": [10.77, 5.55, 8.6], "N25": [2.93, 4.0, 3.85], "N26": [4.69, 7.68, 1.34], "N27": [8.09, 1.67, 8.77], "N28": [4.8, 7.43, 5.56], "N29": [6.72, 2.89, 4.08], "N30": [7.58, 9.65, 8.17], "N31": [2.05, 2.85, 5.73], "N32": [10.25, -0.04, 8.55], "N33": [5.35, 5.42, 3.75], "N34": [8.02, 5.11, 8.52], "N35": [9.54, 5.86, 6.01], "N36": [0.86, 2.49, 1.92], "N37": [0.3, 8.65, 10.29], "N38": [3.69, 9.12, 3.49], "N39": [1.55, 3.73, 10.6], "N40": [7.3, 3.44, 10.73], "N41": [10.88, 4.27, 4.09], "N42": [4.73, 9.72, 7.41], "N43": [5.84, 3.13, 8.7], "N44": [8.96, 3.05, 2.29], "O45": [6.29, 0.71, 10.39], "O46": [0.34, 7.77, 7.07], "O47": [1.95, 0.72, 3.89], "O48": [6.03, 8.27, 9.91], "O49": [2.86, 8.91, 10.51], "O50": [10.34, 1.63, 4.09], "O51": [3.95, 7.26, 8.25], "O52": [1.28, 5.48, 6.0], "O53": [9.19, 1.22, 6.46], "O54": [0.64, 2.01, 7.7], "O55": [7.22, 1.41, 1.57], "O56": [8.78, 5.78, 3.1], "O57": [8.95, 8.87, 4.18], "O58": [8.04, 3.49, 6.53], "O59": [10.03, 2.57, 10.71], "O60": [1.28, 5.42, 1.89], "O61": [6.84, 9.31, 5.75], "O62": [6.55, 7.17, 7.9], "O63": [6.74, 9.43, 1.44], "O64": [3.84, 0.51, 9.84], "O65": [0.08, 9.72, 2.98], "O66": [2.2, 4.15, 8.12], "Si67": [9.97, 5.73, 4.25], "Si68": [1.35, 4.88, 9.32], "Si69": [1.69, 7.78, 10.83], "Si70": [1.44, 6.79, 2.74], "Si71": [4.1, 8.18, 6.9], "Si72": [7.39, 8.16, 8.93], "Si73": [6.05, 1.45, 4.75], "Si74": [6.26, 7.97, 1.94], "Si75": [8.14, 5.13, 6.73], "Si76": [8.88, 3.58, 0.58], "Si77": [2.27, 5.05, 0.65], "Si78": [10.57, 2.9, 3.01], "Si79": [2.83, 0.15, 0.1], "Si80": [5.19, 6.1, 0.76], "Si81": [2.08, 2.7, 7.38], "Si82": [3.43, 8.73, 1.81], "Si83": [6.05, 4.27, 4.82], "Si84": [6.04, 6.73, 4.68], "Si85": [7.97, 2.02, 7.12], "Si86": [0.76, 10.09, 9.39], "Si87": [3.78, 5.25, 3.12], "Si88": [1.28, 9.05, 6.69], "Si89": [0.08, 6.16, 6.92], "Si90": [3.43, 7.88, 4.6], "Si91": [3.47, 0.17, 8.29], "Si92": [5.33, 7.04, 9.05], "Si93": [7.73, 2.02, 2.98], "Si94": [10.62, 0.82, 7.11], "Si95": [6.78, 2.12, 9.77], "Si96": [1.5, 4.24, 4.89], "Si97": [6.36, 10.09, 7.05], "Si98": [6.67, 4.49, 9.46], "Si99": [3.39, 0.25, 3.37], "Si100": [0.43, 0.3, 4.22], "Si101": [3.54, 2.79, 4.89], "Si102": [10.03, 8.44, 3.06], "Si103": [8.55, 6.32, 1.54], "Si104": [0.7, 2.42, 0.31], "Si105": [5.05, 2.54, 7.3], "Si106": [9.27, 5.8, 9.52], "Si107": [8.68, 0.1, 9.11], "Si108": [9.56, 8.53, 10.86], "Si109": [7.42, 9.37, 4.25], "Fe110": [7.17, 0.12, 0.64]}}, "gap_in_hse06_ev": 4.23, "gap_in_r2scan_ev": 3.28, "levels": [{"charges": "+1/0", "above_valence_edge_in_hse06_ev": -0.68, "below_conduction_edge_in_hse06_ev": 4.91, "above_valence_edge_in_r2scan_ev": -0.65, "notes_on_hse06": ["Here it lies below the valence edge, so charge +1 is at best metastable.", "Here a carrier lies mainly on the film's atoms beyond the defect's first neighbours at charge +1 and 0, in a trap that the film has anyway or that the defect made."]}, {"charges": "0/−1", "above_valence_edge_in_hse06_ev": 0.74, "below_conduction_edge_in_hse06_ev": 3.5, "above_valence_edge_in_r2scan_ev": 0.15, "notes_on_hse06": ["Here a carrier lies mainly on the film's atoms beyond the defect's first neighbours at charge 0, in a trap that the film has anyway or that the defect made."]}, {"charges": "−1/−2", "above_valence_edge_in_hse06_ev": 2.38, "below_conduction_edge_in_hse06_ev": 1.86, "above_valence_edge_in_r2scan_ev": 2.04}], "vertical_levels": [{"from_charge": "−1", "to_charge": "−2", "above_valence_edge_in_hse06_ev": 3.48, "below_conduction_edge_in_hse06_ev": 0.75}, {"from_charge": "−2", "to_charge": "−1", "above_valence_edge_in_hse06_ev": 1.2, "below_conduction_edge_in_hse06_ev": 3.04}], "states_in_hse06": [{"charge": "+1", "unpaired_electrons": 3, "carriers": "some trapped elsewhere in the film", "formation_energy_in_r2scan_ev": 5.3, "correction_included_in_hse06_ev": 0.36, "bonds_of_the_added_Fe": "O at 1.73, O at 1.75, O at 1.78, N at 1.87 Å", "atoms_with_most_spin": [{"atom": "Fe110", "spin": 3.39}, {"atom": "N36", "spin": -0.84, "from_the_added_atom_angstrom": 5.5, "bonds": "Si at 1.71, Si at 1.72 Å"}, {"atom": "O55", "spin": 0.2, "from_the_added_atom_angstrom": 1.8, "bonds": "Si at 1.62, Fe at 1.78 Å"}, {"atom": "O63", "spin": 0.17, "from_the_added_atom_angstrom": 1.7, "bonds": "Si at 1.63, Fe at 1.73 Å"}], "other_minima": [{"uncorrected_energy_over_this_in_hse06_ev": 0.0, "unpaired_electrons": 5}], "unpaired_electrons_tried_in_either_method": [1, 3, 5], "starts": {"HSE06": 6, "r²SCAN": 15}, "largest_force_ev_per_angstrom": 0.019, "relaxed_positions_of_atoms_that_moved_over_0.15_angstrom": {"N44": [8.88, 2.92, 2.21], "O45": [6.25, 0.76, 10.17], "O55": [6.73, 1.53, 1.57], "O63": [7.02, 9.34, 1.68], "Si78": [10.42, 2.88, 3.05], "Si93": [7.54, 2.0, 2.89], "Fe110": [6.98, 0.06, 0.6]}}, {"charge": "0", "unpaired_electrons": 4, "carriers": "some trapped elsewhere in the film", "lowest_of_the_charges_tried_at_fermi_levels": "below 0.74 eV", "formation_energy_in_r2scan_ev": 4.65, "bonds_of_the_added_Fe": "O at 1.81, O at 1.84, O at 1.85, N at 1.99 Å", "atoms_with_most_spin": [{"atom": "Fe110", "spin": 4.21}, {"atom": "N36", "spin": -0.84, "from_the_added_atom_angstrom": 5.6, "bonds": "Si at 1.71, Si at 1.72 Å"}, {"atom": "O55", "spin": 0.2, "from_the_added_atom_angstrom": 1.8, "bonds": "Si at 1.58, Fe at 1.84 Å"}, {"atom": "O63", "spin": 0.16, "from_the_added_atom_angstrom": 1.8, "bonds": "Si at 1.59, Fe at 1.81 Å"}], "other_minima": [{"uncorrected_energy_over_this_in_hse06_ev": 0.0, "unpaired_electrons": 6}], "unpaired_electrons_tried_in_either_method": [0, 2, 4, 6], "starts": {"HSE06": 4, "r²SCAN": 20}, "largest_force_ev_per_angstrom": 0.016, "relaxed_positions_of_atoms_that_moved_over_0.15_angstrom": {"N8": [6.57, 7.9, 3.72], "O45": [6.14, 0.79, 10.06], "O55": [6.75, 1.63, 1.54], "O63": [6.93, 9.31, 1.76], "Si93": [7.53, 2.03, 2.86], "Fe110": [6.88, 0.06, 0.58]}}, {"charge": "−1", "unpaired_electrons": 5, "carriers": "on or beside the defect", "lowest_of_the_charges_tried_at_fermi_levels": "above 0.74 eV and below 2.38 eV", "formation_energy_in_r2scan_ev": 4.79, "correction_included_in_hse06_ev": 0.21, "bonds_of_the_added_Fe": "O at 1.81, O at 1.84, O at 1.85, N at 1.99 Å", "atoms_with_most_spin": [{"atom": "Fe110", "spin": 4.2}, {"atom": "O55", "spin": 0.2, "from_the_added_atom_angstrom": 1.8, "bonds": "Si at 1.59, Fe at 1.84 Å"}, {"atom": "O63", "spin": 0.16, "from_the_added_atom_angstrom": 1.8, "bonds": "Si at 1.59, Fe at 1.81 Å"}, {"atom": "O45", "spin": 0.16, "from_the_added_atom_angstrom": 1.9, "bonds": "Si at 1.57, Fe at 1.85 Å"}], "unpaired_electrons_tried_in_either_method": [1, 3, 5], "starts": {"HSE06": 1, "r²SCAN": 15}, "largest_force_ev_per_angstrom": 0.023, "relaxed_positions_of_atoms_that_moved_over_0.15_angstrom": {"N8": [6.57, 7.9, 3.72], "O45": [6.14, 0.81, 10.08], "O55": [6.74, 1.64, 1.57], "O63": [6.91, 9.31, 1.76], "Si93": [7.55, 2.05, 2.87], "Fe110": [6.9, 0.08, 0.61]}}, {"charge": "−2", "unpaired_electrons": 4, "carriers": "on or beside the defect", "lowest_of_the_charges_tried_at_fermi_levels": "above 2.38 eV", "formation_energy_in_r2scan_ev": 6.83, "correction_included_in_hse06_ev": 0.98, "bonds_of_the_added_Fe": "O at 1.90, O at 1.94, O at 1.97, N at 2.16 Å", "atoms_with_most_spin": [{"atom": "Fe110", "spin": 3.66}], "unpaired_electrons_tried_in_either_method": [0, 2, 4], "starts": {"HSE06": 1, "r²SCAN": 16}, "largest_force_ev_per_angstrom": 0.007, "relaxed_positions_of_atoms_that_moved_over_0.15_angstrom": {"N5": [7.26, 0.64, 3.88], "N8": [6.59, 7.82, 3.76], "N15": [8.51, 9.78, 10.39], "N30": [7.62, 9.68, 7.97], "N44": [8.85, 2.94, 2.2], "O45": [6.13, 0.81, 10.03], "O48": [6.1, 8.38, 10.02], "O51": [4.02, 7.35, 8.36], "O55": [6.46, 1.79, 1.62], "O57": [8.86, 8.94, 4.04], "O61": [6.63, 9.54, 5.47], "O62": [6.63, 7.32, 8.02], "O63": [6.98, 9.34, 2.04], "Si72": [7.5, 8.38, 9.08], "Si74": [6.3, 7.86, 2.12], "Si84": [5.99, 6.68, 4.81], "Si92": [5.44, 7.17, 9.12], "Si93": [7.43, 2.11, 2.82], "Si109": [7.3, 9.43, 3.91], "Fe110": [6.75, 0.12, 0.7]}}]}